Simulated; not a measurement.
{"capacitor": "A film of wurtzite AlN (0001), 8 cation planes thick, at the polar bulk's lattice, between Mo(110) electrodes", "model": "It's a periodic stack at 0 K, which starts as one domain with abrupt, coherent interfaces, though the search may move their outermost anions. One slab of the electrode joins the film's top to the next image's bottom, which shorts the capacitor. The cell's area is 41.6 Å², each plane has 5 of the film's cations, and the electrodes are strained onto it. Unless a change is named, the film starts stoichiometric, in whole bilayers. Polarisation is counted from the flat, layered form's, so it points to the metal-polar face.", "method": "Plane-wave PAW DFT in VASP 6.6.1 at 520 eV, with 4 irreducible k-points, Gaussian smearing of 0.15 eV and no spin. For each face the learned potential PET-MAD proposed structures, from a basin-hopping search of the registry and the outermost atoms' places, at one orientation of the electrode. The whole stack's atoms and its third cell vector were then relaxed in r²SCAN+rVV10, with PET-MAD proposing the steps. Every other method is a single point on that structure. A barrier is the distance from the Fermi level to the film's band edge, extrapolated to its outermost cations along the straight line of the electrostatic potential at its middle's atoms, whose slope is the field. In a polar (001) fluorite that line is fitted with a tail from each face, which falls to 31% a plane, so its field is the one that the middle would have without the faces' distortions. r²SCAN+rVV10's edges are those of a crystal that repeats the film's middle, on a Γ-centred mesh and without spin–orbit coupling. Each other method's edges are those, moved by its difference from r²SCAN+rVV10 in the bulk. r²SCAN+rVV10, PBEsol, LDA and RPBE, whose gaps are too small, are each self-consistent in the whole stack, as is TASK, whose gap is wider. The values with HSE06's edges keep r²SCAN+rVV10's potential and Fermi level in the stack. The polarisation is the Berry phase of the crystal that repeats the middle, and the displacement field adds the electrons' response to the film's field, by PBEsol's optical permittivity. A layer's offset is null where it lacks a fifth or more of the bulk's anions. A contact is a pair within 1.2 times the sum of its covalent radii, and isn't a bond where anions lie between two metals.", "known_errors": "These ideal interfaces miss our marks against measured ones, which are rough, oxidised and full of defects. Our 52 barriers with HSE06's edges are a mean of 0.6 eV (28%) off, counting three that we couldn't calculate as wholly wrong, and their changes between electrodes 0.47 eV (94%), with 71% of signs right. In GaN the Fermi level always came out too near the valence band, by up to 1.2 eV. In our own tests, HSE06 in the whole stack differed from its edges alone by a mean of 0.15 eV, and by up to 0.7 (25%). An electrode twice as thick moved two stacks' barriers by up to 0.07 eV (3%), and Quantum ESPRESSO matched VASP's PBEsol barriers to a mean of 0.01 eV (under 1%). The barriers' changes on switching also miss our mark. Eight are a mean of 0.7 eV (130%) from measured ones, which is worse than guessing no change. SrRuO₃'s screening length on BaTiO₃ is 2.1 and 3.4 times two measured ones. An electrode twice as thick moved two stacks' changes by 0.05 eV (14 and 10%). Faces of nearly the same energy can have very different barriers, and the search can miss a lower one. Between HfO₂, Hf₀.₅Zr₀.₅O₂ and ZrO₂ on one electrode, beyond the usual shift between those films, 30% of the barriers differed by over 0.25 eV (14% of their mean), and the worst by 2.5 eV, which can reverse the change on switching. So such a difference may come from the face that was found, and not from the film or electrode.", "numerical_checks": "The relaxation took 7 DFT points, and left a largest force of 0.025 eV/Å. A single point with spin ended with no moment over 0.05 µB. A finer k-mesh moves PBEsol's barriers by up to 0.058 eV (1.4% of its gap), and the voltage across the film from 0.591 to 0.555 V (by 6%).", "the_film's_bulk": {"lattice": "stress-free", "atoms_in_its_cell": 4, "that_cell's_r²SCAN+rVV10_edges_A": [3.101, 3.101, 4.968], "angles_deg": [90.0, 90.0, 120.0], "gaps_eV": {"r²SCAN+rVV10": 4.93, "PBEsol": 4.22, "LDA": 4.32, "RPBE": 4.34, "TASK": 6.01, "HSE06": 5.67}, "the_polar_phase's_r²SCAN+rVV10_polarisation_across_the_film_uC_per_cm2": 135.2, "its_PBEsol_optical_permittivity": 4.7}, "the_electrodes": {"crystal": "bcc Mo", "face": "Mo(110)", "r²SCAN+rVV10_bulk_a_b_c_A": [3.14, 3.14, 3.14], "principal_strains_to_fit_the_film_percent": [0.8, -1.3], "atomic_planes": 5, "atoms_in_its_first_plane": {"Mo": 6}}, "on_switching": {"about": "The downward state is the upward one inverted. Each polarity has its own lowest interfaces, so these include any change in their bonding or registry, which a real electrode may not follow. The effective screening length is ε₀ times the barrier's change over the displacement field's, and is negative where that bonding outweighs the imperfect screening.", "either_electrode": {"electron_barrier_with_the_polarisation_pointing_away_less_towards_it_eV": {"r²SCAN+rVV10": -0.63, "PBEsol": -0.59, "LDA": -0.58, "RPBE": -0.61, "TASK": -0.67, "the_methods_agree_in_sign": "yes", "PBEsol_on_a_finer_k-mesh": -0.55}, "r²SCAN+rVV10_effective_screening_length_A": -0.02}}, "polarised_upwards": {"outcome": "It stays polar, with 101% of the bulk's polarisation across its middle.", "between_the_outermost_cation_planes_A": 17.46, "barriers_at_the_bottom_and_top_eV": {"HSE06's edges on r²SCAN+rVV10's line-up": {"for_electrons": [2.38, 3.01], "for_holes": [3.31, 2.67]}, "r²SCAN+rVV10": {"for_electrons": [2.28, 2.92], "for_holes": [2.66, 2.03]}, "PBEsol": {"for_electrons": [1.85, 2.44], "for_holes": [2.39, 1.79]}, "LDA": {"for_electrons": [1.95, 2.53], "for_holes": [2.39, 1.81]}, "RPBE": {"for_electrons": [1.93, 2.54], "for_holes": [2.43, 1.82]}, "TASK": {"for_electrons": [3.03, 3.7], "for_holes": [3.0, 2.32]}, "PBEsol_on_a_finer_k-mesh": {"for_electrons": [1.91, 2.46], "for_holes": [2.33, 1.77]}}, "upward_field_in_the_film_MV_per_cm": {"r²SCAN+rVV10": 3.6, "PBEsol": 3.4, "LDA": 3.3, "RPBE": 3.5, "TASK": 3.9}, "r²SCAN+rVV10_in_the_middle": {"upward_polarisation_of_its_structure_at_no_field_uC_per_cm2": 137.0, "upward_displacement_field_uC_per_cm2": 138.5, "strain_across_the_film_percent": 0.2}, "r²SCAN+rVV10_cation_planes_from_the_bottom": {"height_A": [0.0, 2.49, 4.98, 7.46, 9.95, 12.44, 14.93, 17.46], "cations'_offset_above_their_layer's_anions_A": [0.6, 0.59, 0.6, 0.6, 0.6, 0.6, 0.6, 0.64], "that_offset_in_the_bulk_A": [0.59, 0.59, 0.59, 0.59, 0.59, 0.59, 0.59, 0.59], "states_at_the_Fermi_level_per_eV_and_cation": [0.0087, 0.00066, 6.7e-05, 1.1e-05, 5.4e-05, 0.00049, 0.0041, 0.024], "cations'_mean_Bader_charge_e": [2.38, 2.4, 2.4, 2.4, 2.4, 2.4, 2.39, 2.15]}, "r²SCAN+rVV10_interfaces": {"bottom": {"outermost_cations_to_the_electrode's_first_plane_A": 2.62, "that_plane's_buckling_A": 0.03, "outermost_non-metals'_heights_beyond_those_cations_A": {"N": [0.48, 0.5, 0.63, 0.68, 0.73]}, "contacts_from_the_film_to_the_electrode": [{"pair": "N–Mo", "per_nm2": 21.6, "shortest_and_mean_A": [2.16, 2.39]}, {"pair": "Al–Mo", "per_nm2": 21.6, "shortest_and_mean_A": [2.73, 2.97]}], "Bader_charge_of_the_electrode's_nearer_half_e_per_nm2": 4.24, "outermost_non-metals'_mean_Bader_charges_e": {"N": -2.17}, "search": "Of 192 structures relaxed on PET-MAD, no other was distinct and low enough to try in DFT."}, "top": {"outermost_cations_to_the_electrode's_first_plane_A": 2.58, "that_plane's_buckling_A": 0.13, "outermost_non-metals'_heights_beyond_those_cations_A": {"N": [-0.68, -0.64, -0.63, -0.62, -0.61]}, "contacts_from_the_film_to_the_electrode": [{"pair": "Al–Mo", "per_nm2": 21.6, "shortest_and_mean_A": [2.74, 2.94]}], "Bader_charge_of_the_electrode's_nearer_half_e_per_nm2": -4.04, "outermost_non-metals'_mean_Bader_charges_e": {"N": -2.39}, "search": "Of 192 structures relaxed on PET-MAD, no other was distinct and low enough to try in DFT."}}, "r²SCAN+rVV10_structure": {"formula": "N40Al40Mo30", "cell_A": [[0.0, 5.371, 0.0], [-7.752, 2.685, 0.0], [3.573, -2.197, 31.454]], "only_these_atoms_are_printed": "those from 0.7 Å inside the outermost cations' planes to 3.7 Å outside", "atoms_x_y_z_A": "Mo -2.35 4.96 -2.64; Mo -2.43 2.37 -2.63; Mo -4.93 6.67 -2.63; Mo -5.06 4.05 -2.62; Mo -7.55 6.00 -2.62; Mo -7.59 3.34 -2.60; N -1.46 0.85 -0.73; N -2.97 3.60 -0.68; N -6.13 3.59 -0.63; N -4.58 6.29 -0.50; N -7.64 6.25 -0.48; Al -4.56 2.71 -0.03; Al -1.44 2.67 -0.02; Al -3.02 5.39 0.00; Al -6.11 5.37 0.02; Al -7.65 8.02 0.03; N -3.01 5.36 16.78; N -4.54 2.70 16.82; N -7.64 2.68 16.82; N -6.12 5.39 16.84; N -1.44 2.67 16.84; Al -1.46 0.85 17.44; Al -4.56 6.27 17.44; Al -6.08 3.61 17.45; Al -2.97 3.59 17.46; Al -7.67 6.28 17.49; Mo -6.51 5.47 19.97; Mo -1.41 1.95 20.01; Mo -1.47 4.63 20.04; Mo -4.02 3.69 20.05; Mo -6.59 2.79 20.06; Mo -3.95 6.38 20.11"}}, "run_times": ["r²SCAN+rVV10 relaxation of the film's bulk crystal in VASP (4 atoms): 126 s on 32 vCPUs (AMD EPYC).", "r²SCAN+rVV10, PBEsol, LDA, RPBE, TASK band edges of the film's bulk crystal in VASP (4 atoms): 22 s on 32 vCPUs (AMD EPYC).", "HSE06 band edges of the film's bulk crystal in VASP (4 atoms): 49 s on 32 vCPUs (AMD EPYC).", "r²SCAN+rVV10 Berry phases and PBEsol optical permittivity of the film's bulk crystal in VASP (4 atoms): 206 s on 32 vCPUs (Intel Xeon).", "r²SCAN+rVV10 relaxation of an electrode's bulk crystal in VASP (2 atoms): 164 s on 16 vCPUs (AMD EPYC).", "search for an interface's structure with the learned potential PET-MAD, 2 runs (70 atoms): 196 to 304 s each on 32 vCPUs (AMD EPYC, Intel Xeon).", "first relaxation of a capacitor with the learned potential PET-MAD (110 atoms): 11 s on 8 vCPUs (Intel Xeon).", "r²SCAN+rVV10 relaxation of a capacitor in VASP, with steps from PET-MAD (110 atoms): 2,690 s on 32 vCPUs (AMD EPYC).", "r²SCAN+rVV10 single point of a capacitor in VASP, with Bader charges by critic2 (110 atoms): 294 s on 32 vCPUs (AMD EPYC).", "PBEsol, LDA, RPBE single points of a capacitor in VASP (110 atoms): 280 s on 32 vCPUs (AMD EPYC).", "PBEsol single point of a capacitor in VASP (110 atoms): 273 s on 32 vCPUs (AMD EPYC).", "r²SCAN+rVV10 single point of a capacitor with spin in VASP (110 atoms): 755 s on 32 vCPUs (AMD EPYC).", "TASK single point of a capacitor in VASP (110 atoms): 430 s on 32 vCPUs (AMD EPYC).", "r²SCAN+rVV10 band edges and Berry phase of a crystal that repeats the film's middle in VASP (4 atoms): 48 s on 32 vCPUs (AMD EPYC)."]}